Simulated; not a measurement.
{"formula": "CoGe2", "space_group": "Cmce", "property": "core-level shift in X-ray photoemission", "of": {"line": "Ge 3d", "reference": "germanium, in space group 227"}, "method": {"name": "r²SCAN without spin–orbit coupling, with a core electron lifted to the Fermi level on one atom in a supercell of 48 atoms, and the valence electrons relaxed (ΔSCF). Our own script subtracts the reference crystal's result", "program": "VASP 6.6.1, with our DFT code and pydefect 0.10.1 for a charged supercell's images", "known_error": "In our tests on 43 lines of metals it missed the measured shifts by 0.3 eV on average, and Pd's and Pt's in intermetallics were about 0.6 too high."}, "notes": ["The reference is counted from its valence band's top, so the shift is higher than it would be from its Fermi level, by up to its gap. The reference's hole is corrected for its periodic images, and that is subtracted with it.", "The sites of Ge are numbered as the structure lists them, and a value without a site is the mean over its atoms.", "A positive shift is a higher binding energy than the reference's. The initial-state part is from the level's depth in the ground state, and the screening part is positive where the hole is screened less well than in the reference. Satellites, vibrations and surfaces are left out.", "The level's depth is from the crystal's own cell, and the screening part from two runs of the supercell with the same settings, with the hole and without. There the hole's atom is a species of its own, and the others may have softer PAW files.", "The reference was calculated at its measured structure.", "The remaining notes are on the crystal's structure and ground state.", "r²SCAN puts the magnetic metals Cr, Fe and Co too low in energy beside many of their compounds, so one that has been made can seem unstable, most of all where that element is among its competing phases."], "structure": {"cell": {"a": 10.793, "b": 5.6, "c": 5.607}, "sites": [["Co", "8d", 0.117, 0, 0], ["Ge", "8e", 0.25, 0.2481, 0.25], ["Ge", "8f", 0, 0.1585, 0.3415]], "relaxed_in": "r²SCAN", "starting_structure": "a calculated one from the Materials Project"}, "values": {"binding_energy_from_the_fermi_level_eV": 28.87, "binding_energy_shift_eV": -0.49, "initial_state_part_eV": -0.11, "screening_part_eV": -0.38, "binding_energy_from_the_fermi_level_by_site_eV": {"Ge1": 28.94, "Ge2": 28.81}, "binding_energy_shift_by_site_eV": {"Ge1": -0.42, "Ge2": -0.55}, "initial_state_part_by_site_eV": {"Ge1": -0.05, "Ge2": -0.17}, "screening_part_by_site_eV": {"Ge1": -0.38, "Ge2": -0.38}, "counted_from": "the Fermi level", "reference_counted_from": "the valence band's top"}, "ground_state": {"method": "r²SCAN", "program": "our DFT code", "energy_above_hull_meV_per_atom": 60, "magnetic_order": "none"}, "run_times": {"this_property": ["Our DFT code, r²SCAN DFPT permittivity and Born charges with their ground state (2 atoms, 9×9×9 k-mesh, 9×9×9 k-mesh for the density and further k-points of its own for the field's response): 6 s on 4 vCPUs (AMD EPYC).", "pydefect, image-charge correction: 3 s on 4 vCPUs (AMD EPYC).", "Its runs, timed or not, include those on its reference."]}}